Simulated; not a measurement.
{"property": "capture of carriers at a defect's level", "host": "rutile TiO₂", "formula": "TiO2", "space_group": "P4_2/mnm", "defect": "Cu on a site of Ti", "symbol": "Cu_Ti", "level": "(-1/-2)", "series": ["Capture at the levels of Cu_Ti in rutile TiO₂", "Capture at the (-1/-2) level of Cu_Ti in rutile TiO₂, alone and with a neighbouring defect", "Capture at the (-1/-2) level of defects on a site of Ti in rutile TiO₂", "Capture at the (-1/-2) level of Cu on a cation's site, in several hosts"], "method": "Every value is calculated by DFT, and not measured, in our plane-wave PAW DFT code. Each is under its method's name: the screened hybrid HSE06; DD-r²SCAN, which is r²SCAN with a share of 1/ε∞ = 0.143 of unscreened exact exchange; the middle-range hybrid HISS; or plain r²SCAN, whose gap is too narrow. The cell has 144 sites, on r²SCAN's lattice, with one mean-value k-point and smooth cutoffs centred on 510 eV (HSE06 and HISS) and 540 eV (DD-r²SCAN and r²SCAN). Each charge's start came from a search of many sites, shapes and spins in r²SCAN and HSE06. HSE06 relaxed those starts. To find two states that a downhill path joins, one charge's structure is then given the other charge and relaxed. Each method relaxed both states at those spins, and followed each along the line through the minima, with closed shells kept unpolarised. Lower electronic states were searched for at both minima's structures, and not at the other points. The points take a looser SCF tolerance than the default, which moved a test's energy by under 0.2 meV. Where the carrier leaves its orbital on the defect, the difference of the two curves is extended as a straight line. Levels have Kumagai and Oba's correction (Phys. Rev. B 89, 195205), and count from that method's own band edges. The ions beyond the cell are added, as a second vibration that a point charge displaces, to the relaxation energies, Huang–Rhys factors, light, barriers and cross-sections. Cross-sections follow Alkauskas, Yan and Van de Walle (Phys. Rev. B 90, 075202), on each method's anharmonic curves. All take HSE06's electron–phonon coupling with the bands within 26 meV of the edge, uncorrected for the cell's charge, and a point charge's Sommerfeld factor at HSE06's harmonic mean mass. That analysis is by our own code. There is no spin–orbit coupling, dispersion term, vibrational entropy or narrowing of the gap by vibrations.", "lab_check": {"result": "This kind missed most of the marks that were set before it was compared with measurements. Only its levels passed. The figures are HSE06's, mostly for Si, Ge and GaN, and no gate oxide or silicon nitride was checked.", "levels": "Passed in HSE06 and DD-r²SCAN, and missed in the other two. 55 of 57 were found, and missed by 0.13 eV on average (10% of the gap), and by up to 0.67. DD-r²SCAN's missed by 0.13, HISS's by 0.18 and r²SCAN's by 0.28. Differences within a host missed by 0.14 eV, which is 90% of their mean size, though those over 0.2 eV had the right sign in 93% of pairs. The only three in oxides (Ga₂O₃ and ZnO) were all about 0.4 eV too shallow (34 to 71% of their depth). HSE06's gaps of GaN and AlN are 8% too narrow, and the other hybrids' 5 to 16% too wide. Oxides' gaps may be further off.", "relaxation_energies": "Missed. 20 were too large by 0.17 eV on average (53% of the measured mean), as an offset and not a factor, and the other hybrids' were larger still. In GaN about 0.07 eV of that comes from how the measured ones are defined. Changes within a host were good to 28%, and those over 0.1 eV had the right sign in 96% of pairs. Ten phonon energies were 37% too low, largely as they leave out the ions beyond the cell.", "light": "Missed. All 16 energies were too low, by 0.45 eV on average (17%; DD-r²SCAN's missed by 12% and HISS's by 11%) and by up to 1.3 in ZnO, though changes over 0.2 eV within a host all had the right sign. Ten widths in GaN were within 11% on average, but their order was unreliable.", "cross_sections": "Missed badly. 30 of 44 got a value. The 16 that release under three times their relaxation energy were off by a median factor of 10, and by up to 10⁵. The other 14 were off by a median factor of about 6,000, and by up to 10¹⁰ or more, nearly all too low, as were all 7 at attractive centres.", "barriers": "Missed. The cross-sections' own had a value for only 11, which missed by 0.02 eV on average, or as much as their size. Of the 16 classical barriers on the curves, 8 were under 0.1 eV, and the rest were 0.12 to 2.3 eV. So a high barrier or a small cross-section here doesn't show that the real capture is slow."}, "known_error": "A random sample, of 69 levels of 25 defects, was repeated in HSE06 in a cell about twice as large, at one k-point. In gaps over 2 eV the levels moved by 0.3% of the gap on average, the relaxation energies by 1.5% of their mean and the barriers by 5% of theirs. In narrower gaps those were 1.3%, 7% and 27%, the last mostly in a few cases. Cross-sections typically moved under twofold, but at worst by over 10⁵ (in Ge). By the later, fuller set of those repeats, about one in nine distances between the minima, and one in seven Huang–Rhys factors, moved by 10% or more. Searching 26 crossings in all coordinates changed their barriers by about 20% of their mean, and lowered 5 by over 0.1 eV. In a small cell, VASP's HSE06 repeated 172 sums of the two relaxation energies to 0.3% of their mean in the wider gaps, and to 0.5% in the narrower. In one more it ended in another electronic state, and was 55% higher. A barrier that rests on an extended curve is rough. Searching 47 defects again, with three times the random moves, found a state that was over 0.1 eV lower at 5 of their 154 stable charges (3%), all in oxides.", "definitions": "Q is the mass-weighted distance along the straight line from the higher charge's minimum (x = 0) to the lower's (x = 1). A charge's relaxation energy is its energy at the other's structure above its own minimum. Its phonon energy is from the cell's curvature along Q about that minimum, and its Huang–Rhys factor counts the phonons in its relaxation. A barrier on the curves is the least classical energy at which the two states meet, with the carrier at its band's edge. Tunnelling or a crossing off the line can make a real activation energy far lower, and a repulsive centre's field adds to it. Marcus's is (released − λ)²/4λ, for the mean relaxation energy λ, where the two are within twofold. A capture is inverted if it releases more than the final charge's relaxation energy. Light's energies are vertical ones, between the level and that band's edge. They're given where they lie in the gap and both charges keep the carrier on the defect, and don't show that it glows. A width is at half height, for a Gaussian. It takes one vibration along the line for all those in the cell, and so is narrower than they would give wherever soft and stiff ones both take part. A cross-section is for direct capture by many phonons alone, into one final structure, and is the coefficient over √(3kT/m), with the density-of-states mass. It leaves out capture through excited or hydrogen-like states, other vibrations, Auger capture and light, so a real one can be far larger. The carrier is taken to be in its band, though many oxides trap holes by themselves. A host's atom between the sites, with an empty site beside it, has sometimes just swung aside by about 1 Å, with its bonds whole. A small v is a vacancy.", "notes_with_values_in_HSE06_unless_they_name_another_method": ["This host has a very soft polar vibration, so its values depend more than most on the cell and the lattice.", "In this host HSE06 traps a hole with no defect, about 0.23 eV from its band's edge, and an electron about 0.21 eV from its own. So a defect binds one only by as much as its level is deeper than that."], "band_gap_eV": {"HSE06": 3.42, "DD-r²SCAN": 3.47, "HISS": 4.16, "r²SCAN": 2.22}, "level_above_valence_band_eV": {"HSE06": 0.89, "DD-r²SCAN": 1.14, "HISS": 1.11, "r²SCAN": 0.67}, "distance_between_the_minima_u½Å": {"HSE06": 3.69, "DD-r²SCAN": 2.82, "HISS": 1.85, "r²SCAN": 1.34}, "longest_move_of_an_atom_Å": {"HSE06": 0.16, "DD-r²SCAN": 0.13, "HISS": 0.14, "r²SCAN": 0.1}, "part_of_each_relaxation_energy_from_ions_beyond_the_cell_eV": 0.26, "states": [{"charge": -1, "net_spin_μB": 2, "structure_in_HSE06": "One Cu lies on a 6-fold site of Ti, with 6 O at 1.98 to 1.99 Å.", "relaxation_energy_eV": {"HSE06": 0.84, "DD-r²SCAN": 0.81, "HISS": 0.95, "r²SCAN": 0.63}, "phonon_energy_meV": {"HSE06": 20, "DD-r²SCAN": 25, "HISS": 42, "r²SCAN": 42}, "Huang_Rhys_factor": {"HSE06": 32.0, "DD-r²SCAN": 25.0, "HISS": 19.0, "r²SCAN": 12.0}}, {"charge": -2, "net_spin_μB": 1, "structure_in_HSE06": "One Cu lies on a 6-fold site of Ti, with 6 O at 1.97 to 2.10 Å.", "relaxation_energy_eV": {"HSE06": 0.84, "DD-r²SCAN": 0.81, "HISS": 0.95, "r²SCAN": 0.62}, "phonon_energy_meV": {"HSE06": 21, "DD-r²SCAN": 25, "HISS": 42, "r²SCAN": 42}, "Huang_Rhys_factor": {"HSE06": 31.0, "DD-r²SCAN": 24.0, "HISS": 19.0, "r²SCAN": 11.0}}], "electron_capture": {"reaction": "Cu_Ti(-1) + e⁻ → Cu_Ti(-2)", "centre": "repulsive", "energy_released_eV": {"HSE06": 2.53, "DD-r²SCAN": 2.33, "HISS": 3.04, "r²SCAN": 1.55}, "barrier_rests_on_an_extended_curve_in": "HSE06, HISS and r²SCAN", "Marcus's_barrier_eV": {"HSE06": 0.85, "DD-r²SCAN": 0.71, "HISS": 1.15, "r²SCAN": 0.34}, "emitted_light_eV": {"HSE06": 1.69, "DD-r²SCAN": 1.52, "HISS": 2.09, "r²SCAN": 0.92}, "its_width_at_0_K_eV": {"HSE06": 0.43, "DD-r²SCAN": 0.44, "HISS": 0.52, "r²SCAN": 0.46}, "absorbed_light_that_frees_the_carrier_eV": {"HSE06": 3.37, "DD-r²SCAN": 3.15, "HISS": 3.99, "r²SCAN": 2.18}, "direct_multiphonon_cross_section_at_300_K_cm²": {"HSE06": 4.1e-24, "DD-r²SCAN": 5.1e-23, "HISS": "under 1e-24", "r²SCAN": 2.3e-19}, "in_HSE06": {"coupling_eV_per_u½Å": 0.0065, "coupling_taken_at": "Cu_Ti(-2)", "Sommerfeld_factor_at_300_K": 0.88, "coefficient_at_300_K_cm³_per_s": 5.1e-17, "cross_section_cm²": {"150 K": "under 1e-24", "450 K": 2.5e-23}, "its_activation_energy_near_300_K_eV": 0.09}}, "hole_capture": {"reaction": "Cu_Ti(-2) + h⁺ → Cu_Ti(-1)", "centre": "attractive", "energy_released_eV": {"HSE06": 0.89, "DD-r²SCAN": 1.14, "HISS": 1.11, "r²SCAN": 0.67}, "barrier_rests_on_an_extended_curve_in": "r²SCAN", "barrier_on_the_curves_eV": {"HSE06": 0.0, "DD-r²SCAN": 0.04, "HISS": 0.01, "r²SCAN": 0.0}, "Marcus's_barrier_eV": {"HSE06": 0.0, "DD-r²SCAN": 0.03, "HISS": 0.01, "r²SCAN": 0.0}, "emitted_light_eV": {"HSE06": 0.05, "DD-r²SCAN": 0.33, "HISS": 0.16}, "absorbed_light_that_frees_the_carrier_eV": {"HSE06": 1.73, "DD-r²SCAN": 1.95, "HISS": 2.06, "r²SCAN": 1.29}, "doubts_on_the_cross_section": "The coupling along the line is very weak, as it is where symmetry forbids it, so other vibrations, or a band just past the edge, may carry the capture. An attractive centre often captures much faster through its hydrogen-like states.", "direct_multiphonon_cross_section_at_300_K_cm²": {"HSE06": 3.2e-17, "DD-r²SCAN": 8.1e-18, "HISS": 6.4e-18, "r²SCAN": 4.5e-18}, "its_range_among_the_hybrids_in_decades": 0.7, "in_HSE06": {"coupling_eV_per_u½Å": 0.0006, "coupling_taken_at": "Cu_Ti(-1)", "Sommerfeld_factor_at_300_K": 1.6, "coefficient_at_300_K_cm³_per_s": 2.3e-10, "cross_section_cm²": {"150 K": 5.9e-17, "450 K": 2.2e-17}, "its_activation_energy_near_300_K_eV": -0.02}}, "agreement_between_methods": {"the_level_lies": {"in the gap's lower half": "HSE06, DD-r²SCAN, HISS and r²SCAN"}, "the_lower_barrier_on_the_curves_is": {"the hole's": "HSE06, DD-r²SCAN, HISS and r²SCAN"}, "the_electron's_capture_is": {"inverted": "HSE06, DD-r²SCAN, HISS and r²SCAN"}, "the_hole's_capture_is": {"inverted": "HSE06, DD-r²SCAN, HISS and r²SCAN"}, "range_of_λ_among_the_hybrids_as_percent_of_its_mean": 16}, "atoms_in_HSE06": {"orbital_that_takes_the_carrier": "By Löwdin's projections at x = 0.5 and one k-point, which can make like atoms differ, it has 55% on Cu1 (mostly d), 8% on O6 (mostly p), 8% on O4 (mostly p), 6% on O1 (mostly p) and 6% on O2 (mostly p), and 1% on the half of the atoms that is furthest from the defect.", "bonds_and_near_distances_that_change_most_Å_from_-1_to_-2": ["Ti2–O8 1.972 → 2.122", "Ti2–O5 1.980 → 1.850", "O1–Cu1 1.981 → 2.101", "O2–Cu1 1.982 → 2.100", "Ti3–O7 2.025 → 1.911", "O1–Ti1 1.934 → 1.821"], "columns": "atom | place at x = 0, in Å from the defect's middle | move to x = 1, in Å | moments at x = 0 and 1, in μB | Bader charges likewise", "nearest_atoms": ["O1 | 0.90 -0.91 -1.51 | 0.05 -0.05 -0.09 | 0.14 0.03 | -1.15 -1.17", "O2 | -0.91 0.91 1.51 | -0.06 0.05 0.09 | 0.14 0.03 | -1.16 -1.17", "O3 | 0.91 -0.91 1.51 | -0.02 0.01 0.00 | 0.14 0.06 | -1.15 -1.19", "O4 | 1.40 1.41 0.00 | 0.07 0.07 0.00 | 0.10 0.01 | -1.15 -1.15", "O5 | -0.92 0.91 -1.51 | 0.01 -0.01 0.00 | 0.14 0.06 | -1.15 -1.19", "O6 | -1.41 -1.40 0.00 | -0.08 -0.07 0.00 | 0.10 0.01 | -1.15 -1.15", "Ti1 | -0.03 0.07 -2.90 | 0.05 -0.15 0.00 | 0.00 -0.01 | 2.45 2.44", "Ti2 | -2.36 2.26 -1.46 | 0.15 -0.06 0.00 | 0.01 0.01 | 2.45 2.44", "O7 | -1.41 3.19 2.96 | -0.02 0.03 0.02 | 0.01 0.00 | -1.23 -1.24", "O8 | -3.71 3.71 -1.48 | 0.00 0.01 0.00 | 0.00 0.00 | -1.24 -1.22", "Ti3 | 0.04 4.61 2.95 | -0.09 -0.06 0.01 | 0.00 0.00 | 2.46 2.45", "Ti4 | -4.63 4.66 -2.92 | 0.06 -0.11 0.01 | 0.00 0.00 | 2.45 2.44"]}, "curves_in_HSE06": {"columns": "x | Q in u½Å | the cell's energy in eV above its own minimum, of Cu_Ti(-1) | of Cu_Ti(-2). Brackets mark a point that the curve leaves out, as one charge's electrons are changing their state there or before it, and a dash one that wasn't obtained.", "points": ["-1.59 | -5.88 | 2.644 | –", "-1.24 | -4.60 | 1.443 | –", "-0.88 | -3.26 | 0.646 | (2.052)", "-0.48 | -1.77 | 0.170 | 1.234", "0.00 | 0.00 | 0.000 | 0.588", "0.25 | 0.92 | 0.038 | 0.342", "0.50 | 1.85 | 0.149 | 0.158", "0.75 | 2.77 | 0.328 | 0.041", "1.00 | 3.69 | 0.579 | 0.000", "1.46 | 5.41 | 1.277 | 0.173", "1.85 | 6.81 | (1.596) | 0.642", "2.20 | 8.12 | – | 1.440", "2.54 | 9.38 | – | 2.641"]}, "host_crystal": {"primitive_cell_Å": ["0.0000 0.0000 2.9532", "4.5962 0.0000 0.0000", "0.0000 4.5962 0.0000"], "supercell_matrix": [[3, 0, 2], [-3, 2, 0], [-3, 0, 2]], "nearest_image_Å": 12.8, "means_over_directions_in_r²SCAN": {"optical_permittivity": 7.0, "static_permittivity": 562.0, "mean_longitudinal_optical_phonon_meV": 95}, "masses_of_one_band_and_valley_in_HSE06": {"electron": {"density_of_states": 0.89, "harmonic_mean": 0.84}, "hole": {"density_of_states": 2.6, "harmonic_mean": 2.6}}}, "run_times": ["HSE06 relaxation and search for lower electronic states in our DFT code, 3 runs (144 atoms): 38 to 47 s each on one H100.", "HSE06 in our DFT code: both charges' relaxations, the points of both curves, and the searches for lower electronic states (144 atoms): 198 s on one H100.", "HSE06 relaxation of the perfect supercell, and band edges in the primitive cell, in our DFT code (144 atoms): 18 s on one H200.", "HSE06 electron–phonon couplings with the band edges in our DFT code (144 atoms): 156 s on one H100.", "DD-r²SCAN in our DFT code: both charges' relaxations, the points of both curves, and the searches for lower electronic states (144 atoms): 237 s on one H100.", "DD-r²SCAN relaxation of the perfect supercell, and band edges in the primitive cell, in our DFT code (144 atoms): 30 s on one H200.", "HISS in our DFT code: both charges' relaxations, the points of both curves, and the searches for lower electronic states (144 atoms): 287 s on one H100.", "HISS relaxation of the perfect supercell, and band edges in the primitive cell, in our DFT code (144 atoms): 29 s on one H100.", "r²SCAN in our DFT code: both charges' relaxations, the points of both curves, and the searches for lower electronic states (144 atoms): 1,214 s on 32 vCPUs (AMD EPYC 9755).", "r²SCAN relaxation of the perfect supercell, and band edges in the primitive cell, in our DFT code (144 atoms): 14 s on 32 vCPUs (AMD EPYC)."]}